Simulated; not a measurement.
{"formula": "Y3O3Te", "space_group": "R-3", "property": "relaxed structure and formation energy", "method": {"name": "r²SCAN", "program": "dft", "known_error": "On oxides and halides in our tests, it missed measured formation enthalpies by 0.07 eV per atom and volumes by 1% on average. Its competing phases and elements may have used any of our builds. Put on one zero, their energies agreed within 0.13 meV per atom in nine of ten, but about one magnetic run in fifty ended in another state."}, "notes": ["A learned potential took the relaxation's first steps, and DFT finished it. No distortion of lower symmetry was looked for, except any that an order of spins or orbitals brings, so the crystal may be unstable against one.", "The values with spin–orbit coupling rest on a further run, with no atom moved. All the others leave it out.", "The hull is built from a list of measured and predicted phases of these elements, in the same method. Most of those were relaxed by a learned potential and then loosely by DFT, which in a few left the potential's cell as it was.", "In our tests the cohesive energies of 22 transition metals missed by 0.4 eV per atom on average, and a compound carries its elements' errors in proportion.", "The formation energy is relative to hcp Y (ferromagnetic in r²SCAN, unlike the real metal; the moments lower that metal by about 40 meV per Y atom), O₂ molecules and trigonal Te.", "Our list of phases has no other structure of this formula, so none was compared."], "caution": "Some of these results are doubtful; see the notes after them.", "structure": {"cell": {"a": 6.654, "c": 21.506}, "sites": [["Y", "18f", 0.0006, 0.3277, 0.1011], ["O", "18f", 0.0009, 0.3354, 0.8735], ["Te", "6c", 0, 0, 0.3333]], "relaxed_in": "r²SCAN", "before_relaxation": {"source": "a calculated one from the Alexandria database", "space_group": "R-3", "cell": {"a": 6.696, "c": 21.658}, "sites": [["Y", "18f", 0.0004, 0.3279, 0.1009], ["O", "18f", 0.0007, 0.3351, 0.8738], ["Te", "6c", 0, 0, 0.3334]]}}, "values": {"formation_energy_eV_per_atom": -3.14, "energy_above_hull_meV_per_atom": 107, "cohesive_energy_eV_per_atom": 6.45, "band_gap_eV": 0.15, "gap_is_direct": false, "least_direct_gap_eV": 0.79, "density_g_per_cm3": 5.34, "volume_Å3_per_atom": 19.64, "magnetic_order": "none", "formation_energy_with_spin_orbit_eV_per_atom": -3.137, "band_gap_with_spin_orbit_eV": 0.15, "least_direct_gap_with_spin_orbit_eV": 0.79, "dimensions_of_bonding": 3, "is_polar": false, "nearest_neighbours_Å": {"Y–O": 2.27, "Y–Te": 3.12}, "neighbours": {"Y": "4 O (3 at 2.27 and 1 at 2.31 Å) and 2 Te at 3.12 Å", "O": "4 Y (3 at 2.27 and 1 at 2.31 Å)", "Te": "6 Y at 3.12 Å"}, "shortest_distances_of_other_pairs_Å": {"Y–Y": 3.57}, "lowest_mixture_of_other_formulas": [{"formula": "Y2O2Te", "space_group": "I4/mmm", "share_of_atoms": 0.714, "formation_energy_eV_per_atom": -3.255, "structure_is_from": "the Materials Project"}, {"formula": "Y2O3", "space_group": "Ia-3", "share_of_atoms": 0.238, "formation_energy_eV_per_atom": -3.871, "structure_is_from": "the Materials Project"}, {"formula": "Y", "share_of_atoms": 0.048}], "energy_above_that_mixture_meV_per_atom": 107}, "notes_on_the_results": {"notes": ["With a gap as narrow as this crystal's, r²SCAN can put the wrong valley lowest, as it does in Ge.", "Through its 4 O and 2 Te, Y shares edges with 8 Y, and corners with 6 Y (Y–O/Te–Y 102 to 179°).", "No moments survive from a start with parallel spins. The first, coarse run had moments, which died in the relaxation.", "The band gap is indirect, from the zone-boundary point k = (0.5, 0, 0.5) to the zone-boundary point k = (0, 0, 1.5). The least direct gap lies at a point near k = (0.12, −0.08, 1.48). Here k is in the reciprocal axes of the conventional cell.", "In r²SCAN, a gap as narrow as this crystal's is often half the real one, or less."]}, "run_times": {"relaxation_and_ground_state": ["The learned potential PET-MAD, first guess at the structure, which DFT may not use (14 atoms): 12 s on 4 vCPUs (Intel Xeon).", "r²SCAN single point, 6 runs (14 atoms): from 11 s (4×4×4 k-mesh, light settings) to 47 s (196 k-points) on 4 vCPUs (Intel Xeon), summing to 2.2 min.", "r²SCAN relaxation (14 atoms, 196 k-points, spin-polarised, 9 steps): 35 s on 16 vCPUs (Intel Xeon).", "r²SCAN single point with band energies, 2 runs (14 atoms, 98 k-points): 8 s (bands at 91 k-points) and 9 s (bands at 48 k-points) on 16 vCPUs.", "r²SCAN+SOC single point with band energies (14 atoms, 4×4×4 k-mesh, bands at 10 k-points): 8 s on 16 vCPUs (AMD EPYC).", "Together these used 26 vCPU-minutes."]}}